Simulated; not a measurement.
{"formula": "GeTeSe", "space_group": "Immm", "property": "Seebeck coefficient against doping and temperature", "of": {"carriers": "holes"}, "method": {"name": "Boltzmann equation at a constant relaxation time, on r²SCAN's bands with spin–orbit coupling and without rVV10", "program": "The DFT code and BoltzTraP2 26.3.1", "known_error": "In our tests on six undoped semimetals at 300 K, it had the wrong sign in four, and missed the measured coefficients by 9 to 177 μV/K. In later tests with the DFT code on ScAs and WSi₂, whose bands overlap by over 1 eV, it had the right signs, and missed their small coefficients by up to 7 μV/K. Our only test on a doped crystal whose bands overlap by over 0.1 eV in r²SCAN was Cu₃SbSe₄, which is really a semiconductor, and there it missed measured coefficients by up to 340 μV/K."}, "notes": ["BoltzTraP2 interpolated the bands from 728 k-points that symmetry leaves distinct, and misses further points near the edges by about 2 meV.", "Each mass is that of one parabolic band with as many holes and the same conductivity or Seebeck coefficient. Those are of the holes alone, and count the undoped crystal's own among them.", "The values without an axis are for grains of all orientations side by side.", "While one sign of carrier conducts, the coefficient depends on how the relaxation time changes with energy, and not on its length. The second set of values has scattering in proportion to the density of states, which in doped crystals missed measurements by more, nearly always falling short, and sometimes had the wrong sign. Among undoped semimetals it had the measured sign in CoSi, NbP, NbAs, TaAs and ScAs, but on r²SCAN's bands not in Fe₂VAl.", "Doping only moves the Fermi level in the static crystal's bands, which is crude at 10²¹ per cm³. Phonon drag and polarons are left out, and whether the crystal can be so doped or so heated isn't calculated."], "caution": "Some of these results are doubtful; see the notes after them.", "values": {"net_doping_per_cm3": [1e+18, 1e+19, 1e+20, 1e+21], "seebeck_coefficient_microvolt_per_K": {"300 K": [6, 6, 8, 10], "600 K": [6, 6, 9, 22], "900 K": [4, 4, 7, 30]}, "seebeck_coefficient_with_scattering_by_density_of_states_microvolt_per_K": {"300 K": [8, 8, 11, 21], "600 K": [22, 23, 25, 24], "900 K": [26, 27, 28, 28]}, "seebeck_coefficient_by_axis_microvolt_per_K": {"a": {"300 K": [18, 18, 20, 18], "600 K": [31, 31, 33, 37], "900 K": [38, 38, 41, 53]}, "b": {"300 K": [-18, -17, -14, -5], "600 K": [-34, -34, -31, -12], "900 K": [-50, -50, -48, -27]}, "c": {"300 K": [-11, -11, -11, -17], "600 K": [-31, -31, -30, -32], "900 K": [-54, -53, -53, -49]}}, "conductivity_over_relaxation_time_1e18_per_ohm_m_s": {"300 K": [57, 57, 58, 73], "600 K": [61, 61, 62, 74], "900 K": [66, 66, 66, 76]}, "conductivity_over_relaxation_time_by_axis_1e18_per_ohm_m_s": {"a": {"300 K": [100, 100, 110, 160], "600 K": [110, 110, 120, 170], "900 K": [120, 120, 130, 170]}, "b": {"300 K": [26, 26, 26, 24], "600 K": [29, 29, 28, 24], "900 K": [31, 31, 30, 24]}, "c": {"300 K": [42, 42, 41, 32], "600 K": [43, 43, 42, 32], "900 K": [45, 45, 43, 33]}}, "undoped_seebeck_coefficient_microvolt_per_K": {"300 K": 6, "600 K": 6, "900 K": 4}, "undoped_seebeck_coefficient_with_scattering_by_density_of_states_microvolt_per_K": {"300 K": 8, "600 K": 22, "900 K": 26}, "undoped_seebeck_coefficient_by_axis_microvolt_per_K": {"a": {"300 K": 18, "600 K": 31, "900 K": 38}, "b": {"300 K": -18, "600 K": -34, "900 K": -50}, "c": {"300 K": -11, "600 K": -31, "900 K": -54}}, "undoped_conductivity_over_relaxation_time_1e18_per_ohm_m_s": {"300 K": 57, "600 K": 61, "900 K": 66}, "undoped_conductivity_over_relaxation_time_by_axis_1e18_per_ohm_m_s": {"a": {"300 K": 100, "600 K": 110, "900 K": 120}, "b": {"300 K": 26, "600 K": 29, "900 K": 31}, "c": {"300 K": 42, "600 K": 43, "900 K": 45}}, "undoped_carriers_of_each_sign_per_cm3": {"300 K": 4e+20, "600 K": 4.6e+20, "900 K": 5.5e+20}, "fermi_level_below_the_valence_band_top_eV": {"300 K": [0.22, 0.22, 0.23, 0.37], "600 K": [0.22, 0.22, 0.23, 0.37], "900 K": [0.22, 0.22, 0.24, 0.37]}, "conductivity_mass_in_electron_masses": {"300 K": [0.49, 0.49, 0.49, 0.51], "600 K": [0.5, 0.5, 0.5, 0.53], "900 K": [0.51, 0.51, 0.52, 0.55]}, "seebeck_mass_in_electron_masses": {"300 K": [1.2, 1.2, 1.2, 0.93], "600 K": [1.1, 1.1, 1.1, 0.97], "900 K": [1.1, 1.1, 1.1, 0.97]}, "highest_power_factor_over_relaxation_time_1e10_W_per_m_K2_s": {"300 K": 1.1, "600 K": 3.6, "900 K": 6.7}, "doping_at_that_power_factor_per_cm3": {"300 K": 6e+20, "600 K": 1e+21, "900 K": 1e+21}, "seebeck_coefficient_at_that_power_factor_microvolt_per_K": {"300 K": 13, "600 K": 22, "900 K": 30}, "overlap_of_these_bands_eV": 0.55}, "structure": {"cell": {"a": 3.752, "b": 7.76, "c": 12.373}, "sites": [["Ge", "4i", 0, 0, 0.1351], ["Te", "4g", 0, 0.2572, 0], ["Se", "4j", 0.5, 0, 0.2585]], "relaxed_in": "r²SCAN+rVV10", "starting_structure": "a calculated one from the Alexandria database"}, "ground_state": {"method": "r²SCAN+rVV10", "program": "dft", "energy_above_hull_meV_per_atom": 65, "magnetic_order": "none"}, "notes_on_the_results": {"notes": ["The undoped crystal's own electrons and holes change the coefficient by 10 μV/K or more up to 10²¹ per cm³ at 300 K, up to 10²¹ at 600 K and up to 10²¹ at 900 K, and the second set's often at heavier doping and lower temperature too. Those values hang on the overlap, and on giving electrons and holes the same relaxation time. r²SCAN can close a real gap.", "The bands have an overlap of 0.55 eV, against an overlap of 0.65 eV without spin–orbit coupling. A narrow gap or an overlap can change much with the method, and these results with it.", "Within 0.3 eV of their top, the valence bands have maxima at the zone-boundary point k = (0, 0, 1) (one valley). Here k is in the reciprocal axes of the conventional cell. Valleys with a barrier of under 15 meV between them count as one.", "If the real crystal has a gap, even HSE06 may leave it too narrow or closed, since the structure was relaxed without one, which can move the bonds that set it.", "The undoped values hang on the overlap, and the coefficient above all on the assumption that electrons and holes have the same relaxation time.", "The highest power factor is sought among the dopings of 10¹⁷ to 10²¹ per cm³ that give the coefficient the carriers' own sign, and leave the Fermi level within 0.5 eV of the overlap. At 600 and 900 K it is still rising at one of those limits. At 300, 600 and 900 K its coefficient is under 100 μV/K in size, so the carriers' own conduction of heat would leave a poor thermoelectric."]}, "run_times": {"this_property": ["r²SCAN single point, 2 runs (6 atoms): 8 s (48 k-points) and 24 s (540 k-points) on 4 vCPUs (Intel Xeon).", "r²SCAN single point with band energies, 2 runs (6 atoms, 288 k-points): 8 s (bands at 192 k-points) and 24 s (bands at 645 k-points) on 16 vCPUs.", "r²SCAN single point with band energies, 2 runs (6 atoms, 288 k-points): 14 s (bands at 25 k-points) and 21 s (bands at 28 k-points) on 4 vCPUs (Intel Xeon).", "r²SCAN+SOC single point with band energies, 4 runs (6 atoms, 288 k-points): from 30 s (bands at 48 k-points) to 60 s (bands at 261 k-points) on 16 vCPUs (Intel Xeon), summing to 2.9 min.", "BoltzTraP2, band interpolation and Boltzmann transport (6 atoms, 5 bands, 728 irreducible k-points): 30 s on 4 vCPUs (AMD EPYC).", "BoltzTraP2, band interpolation and search for valleys (6 atoms, 5 bands, 728 irreducible k-points): 26 s on 4 vCPUs (AMD EPYC).", "Together these used 63 vCPU-minutes."]}}